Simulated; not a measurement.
{"formula": "RbTl3U2Se6", "space_group": "C2/m", "property": "magnetic ordering temperature, exchange couplings and magnons", "method": {"name": "r²SCAN+rVV10 fit to collinear orders' energies, with a classical Monte Carlo", "program": "The DFT code and UppASD 6.0.2", "known_error": "Our tests had too few crystals with such spins to give its error."}, "notes": ["The couplings are from the energies of collinear orders, with the relaxed crystal held. 13 runs were made, in cells of up to 24 atoms. The k-meshes have 30 to 60 points.", "The Curie–Weiss temperature is much rougher than an ordering temperature, and can have the wrong sign where couplings compete.", "With the same couplings, quantum spins S would have mean-field and Curie–Weiss temperatures (S + 1)/S times as large as these classical ones.", "The remaining notes are on the crystal's structure and ground state.", "A partly filled 5f shell has several states in r²SCAN, and a calculation can end in one that is up to 0.1 eV per atom above the lowest, with another gap and another ranking of the magnetic orders.", "The ground state's moments on uranium are the spins alone, without the orbital moments that spin–orbit coupling brings. The real moments on uranium, and their order, may be quite different, or they may vanish.", "r²SCAN puts the filled 5f levels of uranium too high and the empty ones too low, so the real gap may be much wider than r²SCAN's.", "The ground state's band edges weren't searched for again with spin–orbit coupling, so its gap with that may be too wide. The ground state's two gaps alone don't show whether spin–orbit coupling has inverted the bands.", "With spin–orbit coupling a gap in r²SCAN+rVV10 is usually too narrow, unless the bands are inverted, so it needn't be nearer the real one than the gap without.", "r²SCAN+rVV10 can choose the wrong magnetic order, or give one to a crystal that really has none."], "caution": "Some of these results are doubtful; see the notes after them.", "structure": {"cell": {"a": 19.649, "b": 4.311, "c": 9.114, "beta": 102.77}, "sites": [["Rb", "2a", 0, 0, 0], ["Tl", "2c", 0, 0, 0.5], ["Tl", "4i", 0.3432, 0, 0.168], ["U", "4i", 0.3258, 0, 0.666], ["Se", "4i", 0.1765, 0, 0.5587], ["Se", "4i", 0.1833, 0, 0.1298], ["Se", "4i", 0.4642, 0, 0.7225]], "relaxed_in": "r²SCAN+rVV10", "starting_structure": "a calculated one from the Alexandria database"}, "values": {"neel_temperature_K": null}, "ground_state": {"method": "r²SCAN+rVV10", "program": "dft", "energy_above_hull_meV_per_atom": 40, "magnetic_order": "antiferromagnetic"}, "notes_on_the_results": {"notes": ["Those differ slightly, which adds to the error of any difference between the runs, and can by itself fail a check.", "Because of the f moments of U, none of the figures below is given as a value.", "They are fitted to E = −Σ J e·e over pairs of unit vectors, so a positive J favours parallel spins. There are 5 couplings, out to 8.1 Å, which take in those of longer bonds. Of the couplings, 1 is too small to tell from none, and taken as none. The fit has no separate term for one bond within that reach, at 7.47 Å, so its coupling is either missing or taken in by others. The model lacks a coupling between spins two steps apart along a row of neighbours, at 8.6 Å, which no order in a merely doubled cell can show. The fit misses the energies by 0.44 meV per spin, where those energies span 10 meV per spin. So large a misfit could hide weak couplings that matter, so the results are rough. The spins are U 2.0 μB, by the orders' net moments. Spin–orbit coupling is left out, and the functional describes the f moments of U badly, so what follows may be far from the truth.", "The chief couplings in meV, each with the first atom's number of such neighbours and how their spins lie: U–U +4.22 (2 at 4.32 Å, parallel), +0.79 (2 at 4.32 Å, parallel), −0.68 (1 at 8.07 Å, opposed), −0.60 (1 at 8.09 Å, opposed).", "All of one atom's couplings add up to: U +11.3 meV. In such a sum each counts as positive where it favours this order. In the model, parallel spins lie 1.3 meV per spin above this order, with the structure held.", "In the model this order is stable against every small turn, so no spiral, canting or other order lies lower. But the coupling that the model lacks, two steps along a row, can turn such an order into a spiral, and usually lowers the ordering temperature. So a spiral isn't ruled out for the crystal.", "In a classical Monte Carlo (UppASD) it orders at 23 K, against 44 K in mean field. The Curie–Weiss temperature is +34 K for these classical spins.", "Magnons, by UppASD's linear spin-wave theory without anisotropy: their band is 20 meV wide, and long waves travel at 2.2 km/s in the fastest direction and 0.85 in the slowest."]}, "run_times": {"this_property": ["r²SCAN+rVV10 single point, 7 runs (spin-polarised): from 3.0 min (24 atoms, 30 k-points) to 18 min (24 atoms, 40 k-points) on 16 vCPUs, summing to 54 min.", "r²SCAN+rVV10 single point, 6 runs (spin-polarised): from 29 s (12 atoms, 60 k-points) to 2.9 min (24 atoms, 36 k-points) on 16 vCPUs, summing to 7.2 min.", "UppASD, classical Heisenberg Monte Carlo temperature scan with the model's ground state and spin waves (4 spins and 12 couplings per cell, supercells of some thousands of spins): 25 s on 16 vCPUs (AMD EPYC).", "Together these used 16 vCPU-hours."]}}